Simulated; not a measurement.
{"formula": "CrPd2Pt9", "space_group": "P4/mmm", "property": "electric field gradients and quadrupole couplings", "method": {"name": "r²SCAN", "program": "dft", "known_error": "In our tests on 74 crystals, none a known magnet or with a U, 83 quadrupole couplings lay typically 10% from the measured ones, but small ones can be far off, and in four salts with nearly degenerate d orbitals Fe's Mössbauer splittings were mostly 1.6 to 3 times too large."}, "notes": ["Spin–orbit coupling is left out, which can move the gradients at and beside Pt. In our tests it moved some heavy elements' by next to nothing, and Bi's in Bi₂Se₃ by over half.", "The gradients are those of the magnetic state, whose order, uneven filling of the orbitals or slight distortion can give a site a gradient or an asymmetry that the structure's symmetry forbids.", "The remaining notes are on the crystal's structure and ground state.", "r²SCAN puts the magnetic metals Cr, Fe and Co too low in energy beside many of their compounds, so one that has been made can seem unstable, most of all where that element is among its competing phases.", "r²SCAN can give a metal moments that are too large, or that the real one lacks, and can choose the wrong order."], "caution": "Some of these results are doubtful; see the notes after them.", "values": {"sites": null}, "structure": {"cell": {"a": 3.91, "c": 11.804}, "sites": [["Cr", "1a", 0, 0, 0], ["Pd", "2g", 0, 0, 0.332], ["Pt", "1c", 0.5, 0.5, 0], ["Pt", "2e", 0, 0.5, 0.5], ["Pt", "2h", 0.5, 0.5, 0.3308], ["Pt", "4i", 0, 0.5, 0.1616]], "relaxed_in": "r²SCAN", "starting_structure": "a calculated one from the Alexandria database"}, "ground_state": {"method": "r²SCAN", "program": "dft", "energy_above_hull_meV_per_atom": 1, "magnetic_order": "antiferromagnetic", "kind_of_order_is_decided_in_this_method": false}, "notes_on_the_results": {"notes": ["The gradients are for atoms at rest. Vzz is the tensor's principal value of largest size, in 10²¹ V/m², and η its asymmetry. A site's number counts its element's sites in the structure's order. None is given as a value, since a gradient at Pt didn't settle.", "At Pt1, Vzz = −5.38 along c and η = 0.", "At Pt2, Vzz = +2.13 at right angles to c and η = 0.26.", "The gradient at Pt3 didn't settle, since its Vzz of about +0.57 changes by 0.20 on a coarser mesh of k-points.", "At Pt4, Vzz = −2.27 at right angles to c and η = 0.04. A coarser mesh of k-points changes it by 11%.", "By Löwdin's projections, Pt1's d orbitals hold 8.93 electrons, and dxy + dx²−y² − (dxz + dyz)/2 − dz² is +0.08, with z along the axis of Vzz; Pt2's d orbitals hold 8.96 electrons, and dxy + dx²−y² − (dxz + dyz)/2 − dz² is +0.08, with z along the axis of Vzz; Pt4's d orbitals hold 8.95 electrons, and dxy + dx²−y² − (dxz + dyz)/2 − dz² is +0.07, with z along the axis of Vzz. These counts move charge from anions to cations, so they compare only between sites with like neighbours, and to about 0.03 electron. A positive imbalance makes Vzz more positive, but uneven p orbitals, which aren't counted, often outweigh it.", "Vzz at other sites: Cr +1.26, Pd −1.76.", "At another element's site that isn't called unsure, a coarser mesh of k-points may change the gradient by up to a quarter, or by 0.04 × 10²¹ V/m² where it is small.", "The remaining notes are on the crystal's structure and ground state.", "The magnetic order is undecided, since the lowest states are too close to rank with confidence."]}, "run_times": {"this_property": ["r²SCAN single point with electric field gradients, 2 runs (24 atoms, spin-polarised, 800 eV cutoff): 82 s (294 k-points) and 2.0 min (512 k-points) on 16 vCPUs (AMD EPYC).", "r²SCAN single point (24 atoms, 400 k-points, spin-polarised): 2.4 min on 16 vCPUs (AMD EPYC).", "Together these used 92 vCPU-minutes."]}}